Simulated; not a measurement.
{"formula": "PbBi2O4", "space_group": "C2/m", "property": "relaxed structure and formation energy", "method": {"name": "r²SCAN+rVV10", "program": "dft", "known_error": "On layered crystals in our tests, it missed measured formation enthalpies by 0.08 eV per atom and volumes by 1.9% on average. Its competing phases and elements may have used any of our builds. Put on one zero, their energies agreed within 0.13 meV per atom in nine of ten, but about one magnetic run in fifty ended in another state."}, "notes": ["The values with spin–orbit coupling rest on a further run, with no atom moved. All the others leave it out. In our tests on four compounds of Pb, formation energies lay 0.12 eV per atom below measured enthalpies on average without the coupling, and 0.03 below with it.", "The hull is built from a list of measured and predicted phases of these elements, in the same method. Most of those were relaxed by a learned potential and then loosely by DFT, which in a few left the potential's cell as it was.", "Without spin–orbit coupling, which lowers free atoms of Tl, Pb, Bi and Po, the cohesive energy is too high.", "A label such as Bi1 counts that element's sites, in the structure's order.", "The formation energy is relative to fcc Pb, rhombohedral Bi and O₂ molecules.", "Without spin–orbit coupling, a wide gap in r²SCAN+rVV10 of an oxide of Bi is typically within about 10% of the measured edge of absorption.", "With spin–orbit coupling a gap in r²SCAN+rVV10 is usually too narrow, so it needn't be nearer the real one than the gap without."], "values": {"formation_energy_eV_per_atom": -1.269, "energy_above_hull_meV_per_atom": 56, "cohesive_energy_eV_per_atom": 4.07, "band_gap_eV": 2.28, "gap_is_direct": false, "least_direct_gap_eV": 2.33, "density_g_per_cm3": 9.2, "volume_Å3_per_atom": 17.77, "magnetic_order": "none", "formation_energy_with_spin_orbit_eV_per_atom": -1.117, "band_gap_with_spin_orbit_eV": 2.16, "least_direct_gap_with_spin_orbit_eV": 2.2, "dimensions_of_bonding": 2, "is_polar": false, "nearest_neighbours_Å": {"Bi–O": 2.04, "Pb–O": 2.36}, "neighbours": {"Pb": "7 O at 2.36 to 2.99 Å [2 more O at 3.56 to 3.59 Å]", "Bi1 and Bi2": "4 O at 2.04 to 2.27 Å [BiO₄, all to one side, with angles of 72 to 145°]", "O1": "3 Bi (1 at 2.16 and 2 at 2.26 Å) and 1 Pb at 2.99 Å", "O2": "1 Bi at 2.05 Å and 3 Pb (1 at 2.36 and 2 at 2.60 Å)", "O3": "1 Bi at 2.04 Å and 3 Pb (2 at 2.69 and 1 at 2.76 Å)", "O4": "3 Bi (1 at 2.13 and 2 at 2.27 Å)"}, "shortest_distances_of_other_pairs_Å": {"Pb–Pb": 3.55, "Bi–Bi": 3.56, "Pb–Bi": 3.66}, "lowest_mixture_of_other_formulas": [{"formula": "Bi2O3", "space_group": "P2_1/c", "share_of_atoms": 0.714, "formation_energy_eV_per_atom": -1.346, "structure_is_from": "the Materials Project"}, {"formula": "PbO", "space_group": "P4/nmm", "share_of_atoms": 0.286, "formation_energy_eV_per_atom": -1.271, "structure_is_from": "the Materials Project"}], "energy_above_that_mixture_meV_per_atom": 56}, "structure": {"cell": {"a": 19.742, "b": 4.318, "c": 5.836, "beta": 90.83}, "sites": [["Pb", "4i", 0.2312, 0, 0.2657], ["Bi", "4i", 0.1055, 0, 0.7974], ["Bi", "4i", 0.4304, 0, 0.7347], ["O", "4i", 0.0828, 0, 0.158], ["O", "4i", 0.2077, 0, 0.8688], ["O", "4i", 0.3365, 0, 0.583], ["O", "4i", 0.4043, 0, 0.0879]], "relaxed_in": "r²SCAN+rVV10", "before_relaxation": {"source": "a calculated one from the Open Quantum Materials Database", "space_group": "C2/m", "cell": {"a": 19.216, "b": 4.356, "c": 5.941, "beta": 92.2}, "sites": [["Pb", "4i", 0.2351, 0, 0.2657], ["Bi", "4i", 0.0981, 0, 0.8066], ["Bi", "4i", 0.4326, 0, 0.7239], ["O", "4i", 0.0762, 0, 0.165], ["O", "4i", 0.2048, 0, 0.8665], ["O", "4i", 0.3332, 0, 0.5778], ["O", "4i", 0.413, 0, 0.0815]]}}, "notes_on_the_results": {"notes": ["DFT reaches this structure both by itself and after a learned potential has taken the relaxation's first steps. No distortion of lower symmetry was looked for, except any that an order of spins or orbitals brings, so the crystal may be unstable against one.", "Through its 7 O, Pb shares edges with 6 Pb and 3 Bi, and corners with 3 Bi. Through its 4 O, Bi1 shares edges with 1 Pb and 2 Bi, and corners with 2 Pb and 2 Bi (Bi–O–Bi 144°). Through its 4 O, Bi2 shares edges with 2 Pb and 2 Bi, and corners with 1 Pb and 2 Bi (Bi–O–Bi 145°).", "The strongest bonds, judged by their lengths, form layers, and the shortest contact between those is Bi–O at 3.41 Å.", "Another structure of this formula, one built by analogy with a form of PbAs₂O₄, in space group P2_1/c, lies 34 meV per atom below the crystal. That structure has a formation energy of −1.303 eV per atom and 17.0 Å³ per atom, and is listed with 28 atoms in its primitive cell. On its own mesh of k-points, that structure's gap is 2.8 eV in r²SCAN+rVV10.", "No moments survive from a start with parallel spins.", "The band gap is indirect, from a point near k = (0.97, 0.45, −0.49) to the zone-boundary point k = (0.5, 0.5, −0.5). At their nearest, the two edges' k-points lie 0.17 Å⁻¹ apart. The least direct gap lies at a point near k = (0.55, 0.46, −0.48). Here k is in the reciprocal axes of the conventional cell."]}, "run_times": {"relaxation_and_ground_state": ["The learned potential PET-MAD, first guess at the structure, which DFT may not use (14 atoms): 15 s on 4 vCPUs (AMD EPYC).", "r²SCAN+rVV10 single point, 3 runs (14 atoms): from 8 s (30 k-points) to 25 s (36 k-points, spin-polarised) on 4 vCPUs (Intel Xeon), summing to 57 s.", "r²SCAN+rVV10 relaxation, 4 runs (14 atoms): from 8 s (30 k-points, 8 steps) to 37 s (36 k-points, 14 steps) on 16 vCPUs, summing to 67 s.", "r²SCAN+rVV10 single point with band energies, 3 runs (14 atoms, 48 k-points): from 7 s (bands at 38 k-points) to 19 s (bands at 94 k-points) on 16 vCPUs (Intel Xeon), summing to 34 s.", "r²SCAN+rVV10 single point with band energies (14 atoms, 48 k-points, bands at 15 k-points): 13 s on 4 vCPUs (Intel Xeon).", "r²SCAN+rVV10+SOC single point with band energies, 2 runs (14 atoms, 30 k-points): 15 s (with a search for the band edges over many further k-points) and 16 s (bands at 12 k-points) on 16 vCPUs (Intel Xeon).", "Together these used 41 vCPU-minutes."]}}